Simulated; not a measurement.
{"formula": "Sc6Ge2P3Se", "space_group": "C2/m", "property": "relaxed structure and formation energy", "method": {"name": "r²SCAN", "program": "dft", "known_error": "On compounds other than oxides and halides in our tests, it missed measured formation enthalpies by 0.06 eV per atom and volumes by 1.6% on average. Its competing phases and elements may have used any of our builds. Put on one zero, their energies agreed within 0.13 meV per atom in nine of ten, but about one magnetic run in fifty ended in another state."}, "notes": ["A learned potential took the relaxation's first steps, and DFT finished it. No distortion of lower symmetry was looked for, except any that an order of spins or orbitals brings, so the crystal may be unstable against one.", "The hull is built from a list of measured and predicted phases of these elements, in the same method. Most of those were relaxed by a learned potential and then loosely by DFT, which in a few left the potential's cell as it was.", "In our tests the cohesive energies of 22 transition metals missed by 0.4 eV per atom on average, and a compound carries its elements' errors in proportion.", "The states at the Fermi level are averaged over about 0.1 eV.", "A label such as Sc1 counts that element's sites, in the structure's order.", "The formation energy is relative to hcp Sc (ferromagnetic in r²SCAN, unlike the real metal; the moments lower that metal by about 40 meV per Sc atom), diamond Ge, black P (measured enthalpies usually start from red P or else from white P, which lies higher) and trigonal Se.", "Our list of phases has no other structure of this formula, so none was compared."], "values": {"formation_energy_eV_per_atom": -1.426, "energy_above_hull_meV_per_atom": 70, "cohesive_energy_eV_per_atom": 5.14, "band_gap_eV": 0.0, "states_at_fermi_level_per_eV_per_atom": 0.26, "unenhanced_sommerfeld_coefficient_mJ_per_K2_per_mol_of_atoms": 0.62, "density_g_per_cm3": 4.11, "volume_Å3_per_atom": 19.75, "magnetic_order": "none", "dimensions_of_bonding": 3, "is_polar": false, "nearest_neighbours_Å": {"Sc–P": 2.63, "Sc–Ge": 2.73, "Sc–Se": 2.77}, "neighbours": {"Sc1": "3 P (2 at 2.65 and 1 at 2.67 Å) and 3 Ge (1 at 2.74 and 2 at 2.76 Å)", "Sc2": "3 P (2 at 2.64 and 1 at 2.69 Å), 2 Ge at 2.75 Å, 1 Se at 2.77 Å and 9 Sc at 3.70 to 3.86 Å", "Sc3": "3 P (2 at 2.63 and 1 at 2.67 Å), 1 Ge at 2.73 Å and 2 Se at 2.77 Å", "Ge": "6 Sc at 2.73 to 2.76 Å [octahedron, angles 85 to 95°]", "P1 and P2": "6 Sc at 2.63 to 2.69 Å [PSc₆ octahedron]", "Se": "6 Sc at 2.77 Å [SeSc₆ octahedron, angles 85 to 95°]"}, "shortest_distances_of_other_pairs_Å": {"Ge–Ge": 3.74}, "lowest_mixture_of_other_formulas": [{"formula": "ScGe", "space_group": "Cmcm", "share_of_atoms": 0.333, "formation_energy_eV_per_atom": -0.895, "structure_is_from": "the Materials Project"}, {"formula": "Sc6P5Se", "space_group": "C2/m", "share_of_atoms": 0.333, "formation_energy_eV_per_atom": -1.769, "structure_is_from": "Alexandria"}, {"formula": "Sc3P2Se", "space_group": "P6_3/mmc", "share_of_atoms": 0.333, "formation_energy_eV_per_atom": -1.825, "structure_is_by_analogy": true}], "energy_above_that_mixture_meV_per_atom": 70}, "structure": {"cell": {"a": 16.755, "b": 3.738, "c": 7.8, "beta": 103.99}, "sites": [["Sc", "4i", 0.1641, 0, 0.094], ["Sc", "4i", 0.1701, 0, 0.5771], ["Sc", "4i", 0.4995, 0, 0.7617], ["Ge", "4i", 0.3327, 0, 0.1654], ["P", "2a", 0, 0, 0], ["P", "4i", 0.3355, 0, 0.6646], ["Se", "2c", 0, 0, 0.5]], "relaxed_in": "r²SCAN", "before_relaxation": {"source": "a calculated one from the Alexandria database", "space_group": "C2/m", "cell": {"a": 16.792, "b": 3.736, "c": 7.813, "beta": 104.6}, "sites": [["Sc", "4i", 0.1627, 0, 0.0961], ["Sc", "4i", 0.1702, 0, 0.5764], ["Sc", "4i", 0.499, 0, 0.7616], ["Ge", "4i", 0.332, 0, 0.1633], ["P", "2a", 0, 0, 0], ["P", "4i", 0.3356, 0, 0.664], ["Se", "2c", 0, 0, 0.5]]}}, "notes_on_the_results": {"notes": ["Through its 3 P, Sc1 shares edges with 3 Sc, and corners with 9 Sc (Sc–P–Sc 90 to 180°). Through its 3 P and 1 Se, Sc2 shares edges with 5 Sc, and corners with 10 Sc (Sc–P/Se–Sc 90 to 180°). Through its 3 P and 2 Se, Sc3 shares edges with 8 Sc, and corners with 9 Sc (Sc–P/Se–Sc 91 to 180°). That count leaves out Ge.", "No lower state came from starting with parallel or opposed spins."]}, "run_times": {"relaxation_and_ground_state": ["The learned potential PET-MAD, first guess at the structure, which DFT may not use (12 atoms): 11 s on 4 vCPUs (AMD EPYC).", "r²SCAN single point, 3 runs (12 atoms): from 12 s (160 k-points, light settings) to 21 s (192 k-points, light settings) on 4 vCPUs (Intel Xeon), summing to 48 s.", "r²SCAN single point, 9 runs: from 10 s (12 atoms, 160 k-points, spin-polarised, light settings) to 53 s (24 atoms, 96 k-points, spin-polarised, light settings) on 16 vCPUs (Intel Xeon), summing to 3.5 min.", "r²SCAN relaxation (12 atoms, 160 k-points, 5 steps): 7 s on 16 vCPUs (AMD EPYC).", "r²SCAN single point with band energies (12 atoms, 192 k-points, bands at 282 k-points): 25 s on 16 vCPUs (Intel Xeon).", "Together these used 69 vCPU-minutes."]}}